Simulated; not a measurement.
{"formula": "InAs", "space_group": "P6_3mc", "property": "shifts of the vibrations at Γ with pressure", "method": {"name": "harmonic modes at Γ, from force constants by displacements in r²SCAN+rVV10, in cells with 1% less and more volume, with the shape and atoms relaxed", "program": "The DFT code, with our own scripts for the modes and their slopes", "known_error": "In our tests on 14 insulators without moments, half of 62 measured slopes, all under 10 cm⁻¹ per GPa, were met within 0.4, and nine in ten within 1.1."}, "notes": ["A Grüneisen parameter is −d ln ν/d ln V, and a slope is that times the frequency over the bulk modulus, both at zero pressure and 0 K.", "Under 50 cm⁻¹ neither a Grüneisen parameter nor a slope counts as a value, since a small error in the forces can change them much.", "In our tests, two codes' Grüneisen parameters differed by up to 0.15 for lines above 170 cm⁻¹, and mostly by up to 0.4 for those from 90 to 150, and none under 90 was compared. For a line near 90 cm⁻¹ that pressure softens fast, they were −5.9 and −4.4.", "Polar modes are taken at their transverse frequencies."], "caution": "The crystal's structure or ground state is in some doubt; see the notes after the results.", "structure": {"cell": {"a": 4.291, "c": 7.054}, "sites": [["In", "2b", "1/3", "2/3", 0], ["As", "2b", "1/3", "2/3", 0.3743]], "relaxed_in": "r²SCAN+rVV10", "starting_structure": "a calculated one from the Open Quantum Materials Database"}, "values": {"highest_mode_slope_cm-1_per_GPa": 4.6, "highest_mode_gruneisen_parameter": 1.27, "least_gruneisen_parameter_of_modes_from_50_cm-1": 0.7, "modes": [{"frequency_cm-1": 40, "symmetry": "E2", "allowed_in": "Raman", "gruneisen_parameter": null, "slope_cm-1_per_GPa": null, "kinetic_energy_and_motion": "In 64%, As 36%"}, {"frequency_cm-1": 152, "symmetry": "B1", "allowed_in": "neither Raman nor infrared", "gruneisen_parameter": 0.7, "slope_cm-1_per_GPa": 1.9, "kinetic_energy_and_motion": "In 88%"}, {"frequency_cm-1": 209, "symmetry": "B1", "allowed_in": "neither Raman nor infrared", "gruneisen_parameter": 1.55, "slope_cm-1_per_GPa": 5.4, "kinetic_energy_and_motion": "As 88%"}, {"frequency_cm-1": 211, "symmetry": "E2", "allowed_in": "Raman", "gruneisen_parameter": 1.49, "slope_cm-1_per_GPa": 5.2, "kinetic_energy_and_motion": "As 64%, In 36%; stretches In–As"}, {"frequency_cm-1": 212, "symmetry": "A1", "allowed_in": "Raman and infrared", "gruneisen_parameter": 1.39, "slope_cm-1_per_GPa": 4.9, "kinetic_energy_and_motion": "As 61%, In 39%; stretches In–As"}, {"frequency_cm-1": 215, "symmetry": "E1", "allowed_in": "Raman and infrared", "gruneisen_parameter": 1.27, "slope_cm-1_per_GPa": 4.6, "kinetic_energy_and_motion": "As 61%, In 39%; stretches In–As"}], "bulk_modulus_GPa": 60, "percent_change_of_axes_for_1_percent_of_volume": {"a": 0.34, "c": 0.32}}, "measured": ["Measured on InAs (zincblende, F-43m): bulk modulus 60 GPa.", "Measured on InAs (F-43m): bulk modulus 57.9 GPa (from measured elastic constants).", "Measured on InAs (4-coordinated, F-43m): bulk modulus 59.2 GPa."], "ground_state": {"method": "r²SCAN+rVV10", "program": "dft", "energy_above_hull_meV_per_atom": 7, "magnetic_order": "none"}, "notes_on_the_results": {"notes": ["A separate calculation of its harmonic spectrum, by frozen waves, found no imaginary mode at its own wavevectors.", "The remaining notes are on the crystal's structure and ground state.", "The crystal lies 7 meV per atom above another structure of this formula, a measured one (COD 1537448) in space group F-43m.", "In r²SCAN+rVV10, a gap as narrow as this crystal's is often half the real one, or less."]}, "run_times": {"this_property": ["r²SCAN+rVV10 relaxation in a fixed cell, 5 runs (4 atoms, 486 k-points): from 10 s (1 step) to 17 s (3 steps) on 4 vCPUs (AMD EPYC), summing to 69 s.", "r²SCAN+rVV10 finite-difference Γ-point phonons with their ground state, 4 runs (4 atoms): from 27 s (486 k-points) to 57 s (1,764 k-points) on 16 vCPUs (AMD EPYC), summing to 3.1 min.", "Together these used 55 vCPU-minutes."]}}